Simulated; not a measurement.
{"material": "amorphous Ta₀.₆Ti₀.₄O₂.₃ on 4H-SiC", "family": "amorphous insulators on GaN and silicon carbide", "design": {"channel": "4H-SiC", "host": "Ta", "guest": "Ti", "share": 0.4, "nitrogen": 0}, "what": "one cell of amorphous Ta₀.₆Ti₀.₄O₂.₃", "formula": "Ta18Ti12O69", "method": "Quenched from the melt with the learned potential PET-MAD, which also gave the vibrations, and relaxed with its cell in r²SCAN (our DFT code). The gap with vibrations is from one snapshot, so its difference from the gap at rest is noisy. A gap is at Γ. It passes over one filled level for every 20 anions, and up to as many empty ones that are spread over fewer than ten atoms. The optical permittivity is from r²SCAN in VASP.", "check_against_measurements": {"summary": "Barriers for holes were compared with 18 photoemission values from three groups, mostly of simple oxides on GaN. A change of insulator within one group's values was 0.63 eV off, against 1.03 eV for predicting no change, but among the metal oxides alone it was hardly better than predicting no change. Barriers for electrons failed the same check (1.6 eV off, no better than no change), and oxynitrides, the interface's own dipole and the other properties are unchecked.", "properties": {"barrier for holes": {"bar": "missed, with an error in a change of 0.63 eV, where 0.5 was allowed and predicting no change gives 1.03", "least_change_taken_as_resolved": "0.65 eV"}}, "failed": {"barrier for electrons": "an error in a change of 1.63 eV, against a bar of 0.50 and 1.60 for predicting no change"}}, "caveats": ["The hybrid's gaps of these glasses can miss those of real films by about 2 eV either way. Silica's is 9.9 eV against a measured 8.9 (Afanas'ev and Stesmans, 2000), and MgO's barriers on GaN are 2.3 eV for holes and 0.1 for electrons, against a measured 1.2 and 2.8 (Supardan and colleagues, 2019)."], "caution": "Some of these results are doubtful; see the notes after them.", "quench_ps": 14.4, "partly_crystallised": false, "density_g_cm3": 5.398, "optical_permittivity_zz": 3.938, "gap_ev": {"r2scan": 3.696, "hse06": 4.888, "dielectric_dependent_pbe0": 5.695, "dielectric_dependent_pbe0_with_vibrations": 5.433}, "cations": {"Ta": {"anions_around": 5.444, "median_bond_angstrom": 1.949}, "Ti": {"anions_around": 5.0, "median_bond_angstrom": 1.874}}, "largest_force_left_ev_angstrom": 0.034, "structure_from_learned_potential": {"lattice_angstrom": [[11.477, 0.0, 0.0], [0.0, 11.477, 0.0], [0.0, 0.0, 11.477]], "sites_fractional": [["O", 0.2039, 0.2811, 0.8959], ["Ti", 0.8602, 0.7688, 0.8399], ["O", 0.1034, 0.4501, 0.748], ["O", 0.505, 0.0805, 0.9456], ["Ti", 0.289, 0.6311, 0.1757], ["O", 0.2387, 0.9229, 0.2653], ["O", 0.3843, 0.7457, 0.2033], ["Ti", 0.0633, 0.9643, 0.9753], ["O", 0.5605, 0.8569, 0.296], ["O", 0.3515, 0.4349, 0.787], ["Ta", 0.8278, 0.6335, 0.5125], ["O", 0.8958, 0.8672, 0.9586], ["O", 0.989, 0.3583, 0.9049], ["O", 0.4907, 0.0637, 0.2768], ["O", 0.0931, 0.9305, 0.5734], ["Ta", 0.3285, 0.7086, 0.87], ["Ta", 0.6531, 0.7117, 0.2695], ["Ta", 0.1126, 0.6323, 0.4117], ["O", 0.5486, 0.9625, 0.73], ["Ta", 0.4269, 0.0111, 0.818], ["O", 0.093, 0.9177, 0.8256], ["O", 0.0799, 0.2868, 0.1168], ["O", 0.4868, 0.7563, 0.6281], ["Ta", 0.0973, 0.2711, 0.7713], ["O", 0.1419, 0.7037, 0.2358], ["O", 0.8083, 0.2439, 0.0228], ["O", 0.279, 0.6396, 0.0098], ["O", 0.7576, 0.9876, 0.2535], ["O", 0.7133, 0.5676, 0.2113], ["O", 0.6079, 0.9542, 0.4961], ["O", 0.1381, 0.1221, 0.695], ["O", 0.4104, 0.961, 0.1039], ["Ta", 0.9336, 0.3395, 0.0643], ["O", 0.2612, 0.5645, 0.3444], ["O", 0.3753, 0.908, 0.4378], ["O", 0.904, 0.8492, 0.713], ["O", 0.2984, 0.1647, 0.1879], ["O", 0.7083, 0.7319, 0.831], ["O", 0.9107, 0.4979, 0.0924], ["O", 0.7617, 0.7362, 0.3794], ["Ti", 0.2111, 0.2142, 0.0621], ["Ta", 0.8572, 0.4913, 0.2585], ["Ta", 0.2568, 0.4868, 0.6551], ["O", 0.4361, 0.1914, 0.5446], ["O", 0.6596, 0.161, 0.4097], ["O", 0.2272, 0.0937, 0.4756], ["Ti", 0.6009, 0.6744, 0.7265], ["O", 0.373, 0.1678, 0.7742], ["Ta", 0.9362, 0.4846, 0.7824], ["Ti", 0.3856, 0.3034, 0.8655], ["O", 0.9415, 0.3061, 0.6946], ["O", 0.9729, 0.7024, 0.4807], ["O", 0.2603, 0.6397, 0.7376], ["O", 0.9766, 0.1256, 0.8333], ["O", 0.5302, 0.6292, 0.364], ["O", 0.8755, 0.0705, 0.6391], ["O", 0.7841, 0.433, 0.8283], ["Ti", 0.854, 0.1803, 0.7452], ["Ta", 0.4743, 0.9055, 0.5725], ["O", 0.5919, 0.5191, 0.7229], ["O", 0.3429, 0.876, 0.8673], ["O", 0.5428, 0.3299, 0.8778], ["Ta", 0.1917, 0.9311, 0.4334], ["O", 0.9769, 0.9903, 0.1215], ["O", 0.4791, 0.6755, 0.8544], ["O", 0.374, 0.2577, 0.0212], ["O", 0.6511, 0.3161, 0.6166], ["Ta", 0.8149, 0.9109, 0.1151], ["O", 0.1985, 0.7663, 0.4598], ["O", 0.1426, 0.5351, 0.5384], ["O", 0.3696, 0.4884, 0.5334], ["O", 0.8677, 0.3347, 0.2327], ["O", 0.9194, 0.789, 0.1904], ["O", 0.1374, 0.8508, 0.0494], ["Ti", 0.4017, 0.9017, 0.2498], ["O", 0.3453, 0.9922, 0.6529], ["Ta", 0.0101, 0.9803, 0.6977], ["O", 0.2219, 0.3084, 0.6455], ["Ti", 0.6789, 0.1612, 0.9809], ["O", 0.9447, 0.6297, 0.8534], ["O", 0.1723, 0.0789, 0.9983], ["O", 0.7335, 0.0197, 0.0134], ["O", 0.7088, 0.6919, 0.6052], ["O", 0.3976, 0.5083, 0.2002], ["Ti", 0.2823, 0.1498, 0.6076], ["Ta", 0.4459, 0.1238, 0.1184], ["Ti", 0.63, 0.0098, 0.3434], ["Ta", 0.567, 0.2628, 0.4888], ["O", 0.7926, 0.5048, 0.4193], ["Ta", 0.0673, 0.8538, 0.2039], ["O", 0.7004, 0.7914, 0.1278], ["O", 0.5932, 0.1986, 0.1131], ["O", 0.5125, 0.3715, 0.3786], ["O", 0.0024, 0.5406, 0.3173], ["O", 0.0469, 0.9291, 0.3517], ["Ta", 0.422, 0.5111, 0.3647], ["O", 0.8929, 0.5389, 0.6357], ["Ti", 0.6484, 0.3788, 0.77], ["O", 0.7114, 0.1963, 0.8156]]}, "structure_after_r2scan": {"lattice_angstrom": [[11.413, -0.113, 0.024], [-0.113, 11.544, 0.018], [0.024, 0.018, 11.526]], "sites_fractional": [["O", 0.1994, 0.2796, 0.8949], ["Ti", 0.8623, 0.7677, 0.841], ["O", 0.1037, 0.4494, 0.7475], ["O", 0.5025, 0.0798, 0.9444], ["Ti", 0.2905, 0.6301, 0.1772], ["O", 0.2416, 0.9204, 0.269], ["O", 0.3874, 0.7449, 0.2057], ["Ti", 0.0662, 0.958, 0.9791], ["O", 0.5632, 0.86, 0.2978], ["O", 0.3501, 0.4342, 0.787], ["Ta", 0.8266, 0.6308, 0.5113], ["O", 0.8976, 0.8648, 0.9618], ["O", 0.9869, 0.3633, 0.9052], ["O", 0.491, 0.0631, 0.2741], ["O", 0.0941, 0.9295, 0.5761], ["Ta", 0.3288, 0.707, 0.8711], ["Ta", 0.6507, 0.7123, 0.2711], ["Ta", 0.1131, 0.629, 0.4128], ["O", 0.5487, 0.9648, 0.7308], ["Ta", 0.424, 0.0107, 0.8162], ["O", 0.0899, 0.9229, 0.8265], ["O", 0.0775, 0.2851, 0.1155], ["O", 0.4896, 0.7588, 0.6288], ["Ta", 0.0952, 0.2715, 0.7696], ["O", 0.1423, 0.7033, 0.2382], ["O", 0.8104, 0.242, 0.0207], ["O", 0.2799, 0.6392, 0.0119], ["O", 0.76, 0.9899, 0.2521], ["O", 0.7105, 0.5706, 0.212], ["O", 0.6115, 0.9587, 0.4959], ["O", 0.1366, 0.1234, 0.6919], ["O", 0.4092, 0.9594, 0.1043], ["Ta", 0.9334, 0.3412, 0.0643], ["O", 0.2603, 0.5637, 0.3444], ["O", 0.3776, 0.9075, 0.4403], ["O", 0.9016, 0.8505, 0.7147], ["O", 0.2973, 0.1637, 0.186], ["O", 0.7099, 0.7295, 0.8326], ["O", 0.9126, 0.4999, 0.0929], ["O", 0.7599, 0.7354, 0.3803], ["Ti", 0.2094, 0.2125, 0.0614], ["Ta", 0.8545, 0.4931, 0.256], ["Ta", 0.2571, 0.487, 0.6561], ["O", 0.4383, 0.1959, 0.5457], ["O", 0.659, 0.165, 0.4065], ["O", 0.2301, 0.0916, 0.4756], ["Ti", 0.6016, 0.6755, 0.7263], ["O", 0.3696, 0.1669, 0.7741], ["Ta", 0.9363, 0.4853, 0.781], ["Ti", 0.3834, 0.3018, 0.8634], ["O", 0.9397, 0.3083, 0.6938], ["O", 0.9724, 0.7005, 0.4789], ["O", 0.2614, 0.6377, 0.7385], ["O", 0.9747, 0.1326, 0.8295], ["O", 0.5285, 0.6327, 0.3694], ["O", 0.8756, 0.0699, 0.6378], ["O", 0.7829, 0.4332, 0.8296], ["Ti", 0.8507, 0.1812, 0.7415], ["Ta", 0.4785, 0.9076, 0.5741], ["O", 0.5893, 0.5203, 0.7205], ["O", 0.3408, 0.8737, 0.865], ["O", 0.5415, 0.3289, 0.8718], ["Ta", 0.1943, 0.9279, 0.4366], ["O", 0.9815, 0.9873, 0.1244], ["O", 0.4799, 0.676, 0.8549], ["O", 0.3725, 0.2554, 0.0187], ["O", 0.6562, 0.3177, 0.6156], ["Ta", 0.816, 0.9107, 0.1157], ["O", 0.1985, 0.764, 0.4622], ["O", 0.1414, 0.5343, 0.54], ["O", 0.3697, 0.4911, 0.5338], ["O", 0.8597, 0.3377, 0.2303], ["O", 0.9181, 0.7877, 0.193], ["O", 0.1397, 0.847, 0.0523], ["Ti", 0.4044, 0.9013, 0.2512], ["O", 0.3472, 0.9937, 0.6513], ["Ta", 0.0088, 0.9826, 0.6969], ["O", 0.2216, 0.3089, 0.6434], ["Ti", 0.6805, 0.1567, 0.9793], ["O", 0.947, 0.6305, 0.85], ["O", 0.1748, 0.0769, 0.9975], ["O", 0.7354, 0.017, 0.0132], ["O", 0.7108, 0.6919, 0.6061], ["O", 0.3985, 0.5102, 0.202], ["Ti", 0.2827, 0.1504, 0.607], ["Ta", 0.4446, 0.1219, 0.1154], ["Ti", 0.6321, 0.0132, 0.3421], ["Ta", 0.5703, 0.2667, 0.4873], ["O", 0.7878, 0.5039, 0.4181], ["Ta", 0.0678, 0.8509, 0.2078], ["O", 0.6988, 0.7936, 0.129], ["O", 0.593, 0.1976, 0.1092], ["O", 0.5146, 0.376, 0.3799], ["O", 0.0015, 0.5369, 0.3187], ["O", 0.049, 0.9266, 0.3543], ["Ta", 0.4218, 0.512, 0.3668], ["O", 0.8898, 0.5368, 0.6348], ["Ti", 0.6471, 0.3827, 0.7663], ["O", 0.7098, 0.1916, 0.816]]}, "notes_on_the_results": {"known_limit": "Against 12 measured cases on GaN and SiC, ten of this method's conduction edges were within about 0.8 eV, as often high as low. MgO's was about 3 eV too low, and that of an oxide of Al and Ti 1.5 eV too high. So a change in the barrier for electrons between insulators was no better than predicting none. "}, "run_times": ["r²SCAN and HSE06 on the channel's crystal in our DFT code (8 atoms): 8 s on 16 vCPUs (Intel Xeon).", "melt, quench and vibrations of the glass with PET-MAD, 6 runs (99 atoms): 1,526 to 2,087 s each on 4 vCPUs (AMD EPYC).", "r²SCAN relaxation of the glass in our DFT code, 6 runs (99 atoms): 142 to 1,364 s each on 16 vCPUs (AMD EPYC, Intel Xeon).", "levels of the glass in our DFT code, once with HSE06 and twice with dielectric-dependent PBE0, 6 runs (99 atoms): 264 to 452 s each on 16 vCPUs (AMD EPYC, Intel Xeon).", "melt and quench of the insulator on the channel with PET-MAD, 10 runs (279 atoms): 849 to 2,182 s each on 16 vCPUs (AMD EPYC, Intel Xeon).", "r²SCAN relaxation of the stack in our DFT code, 10 runs (375 atoms): 175 to 497 s each on 16 vCPUs (AMD EPYC, Intel Xeon)."]}